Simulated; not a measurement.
{"formula": "PdGeO4", "space_group": "C2/m", "property": "effective masses", "method": {"name": "r²SCAN+rVV10 without spin–orbit coupling or phonons, as the bare bands' conductivity masses, averaged over each edge's carriers at 300 K", "program": "The DFT code and BoltzTraP2 26.3.1", "known_error": "We have no test on the edges of a gap that may lie between d levels, whose masses depend strongly on the functional."}, "notes": ["The layers lie in the bc plane.", "A carrier's mass is the harmonic mean over directions.", "The distance to the next band is the least at one k-point, among the states within 0.1 eV of the edge.", "Coordinates of k are in the reciprocal axes of the conventional cell.", "The remaining notes are on the crystal's structure and ground state.", "In our tests on compounds of Rh, Ir, Pd, Pt or Au with oxygen or a halogen, the gap in r²SCAN+rVV10 was typically 30 to 50% narrower than HSE06's, which may itself be too wide."], "caution": "Some of these results are doubtful; see the notes after them.", "values": {"electron_mass_mₑ": 1.0, "electron_masses_by_direction_mₑ": {"at 2° from c": 0.49, "along b": 1.3, "at 2° from the normal to the bc plane": 44}, "electron_mass_within_layers_mₑ": 0.71, "electron_density_of_states_mass_mₑ": 2.8, "effective_density_of_conduction_states_at_300_K_per_cm3": 1.2e+20, "conduction_bottom_at": "zone-boundary point k = (0, 0, 0.5)", "distance_to_the_next_conduction_band_eV": 0.83, "hole_mass_mₑ": 2.3, "hole_masses_by_direction_mₑ": {"at 5° from the normal to the ab plane": 1.3, "at 5° from a": 3.3, "along b": 4.8}, "hole_mass_within_layers_mₑ": 2.1, "hole_density_of_states_mass_mₑ": 4.2, "effective_density_of_valence_states_at_300_K_per_cm3": 2.1e+20, "valence_top_at": "near k = (0.01, 0.35, 0.5)", "distance_to_the_next_valence_band_eV": 0.38}, "structure": {"cell": {"a": 8.943, "b": 2.937, "c": 5.132, "beta": 101}, "sites": [["Pd", "2a", 0, 0, 0], ["Ge", "2d", 0, 0.5, 0.5], ["O", "4i", 0.1097, 0, 0.3792], ["O", "4i", 0.3891, 0, 0.1441]], "relaxed_in": "r²SCAN+rVV10", "starting_structure": "a calculated one from the Alexandria database"}, "ground_state": {"method": "r²SCAN+rVV10", "program": "dft", "energy_above_hull_meV_per_atom": 95, "magnetic_order": "none"}, "notes_on_the_results": {"notes": ["The gap of these bands, 1.83 eV, is well under HSE06's with spin–orbit coupling, 3.12, so their edges may be other states than the real ones, or have other shapes."]}, "run_times": {"this_property": ["r²SCAN+rVV10 single point with band energies, 6 runs (6 atoms, 128 k-points): from 5 s (bands at 1 k-point) to 12 s (bands at 320 k-points) on 4 vCPUs (AMD EPYC), summing to 59 s.", "BoltzTraP2, band interpolation and Boltzmann transport (6 atoms, 3 bands, 734 irreducible k-points): 14 s on 4 vCPUs (AMD EPYC).", "Together these used 4.9 vCPU-minutes."]}}